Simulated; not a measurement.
{"formula": "DyCuSb2", "space_group": "P4/nmm", "property": "Bader charges", "method": {"name": "r²SCAN, with Bader's analysis of the density", "program": "our DFT code", "known_error": "In our tests on ten compounds of lanthanides with 4f in the core, our DFT code's charge on the lanthanide was 0.03 to 0.08 e higher than VASP's, and no other element's differed by more."}, "notes": ["Sites are numbered by element in the order of the structure's list, and are given only where an element's atoms differ by 0.05 e or more.", "A Bader charge is not an oxidation state: in a salt it's usually smaller, and in an alloy it also counts how the atoms share the space.", "Our own script averages the atoms' charges, and gives any maximum of the density on a bond between two like atoms of a non-metal or metalloid to those atoms.", "Electrons between the atoms, as in an electride, count as an atom's unless the density has a maximum there.", "The values leave out spin–orbit coupling.", "The remaining notes are on the crystal's structure and ground state.", "Dy is calculated as trivalent, with its 4f electrons held in the core, so their moment and levels are left out. Its PAW file is pslibrary's, regenerated with an added f projector that was set by agreement with VASP.", "The ground state's values with spin–orbit coupling are our DFT code's without it, plus the changes that VASP finds in r²SCAN, since our DFT code can't add it with our PAW files that hold 4f electrons in the core."], "structure": {"origin_choice": 2, "cell": {"a": 4.251, "c": 10.029}, "sites": [["Dy", "2c", 0.25, 0.25, 0.2518], ["Cu", "2a", 0.75, 0.25, 0], ["Sb", "2b", 0.75, 0.25, 0.5], ["Sb", "2c", 0.25, 0.25, 0.8415]], "relaxed_in": "r²SCAN", "starting_structure": "a calculated one from the Materials Project"}, "values": {"mean_charges_e": {"Dy": 1.59, "Cu": -0.1, "Sb": -0.74}, "charges_of_unlike_sites_e": {"Sb1": -0.57, "Sb2": -0.91}, "mean_basin_volumes_Å3": {"Dy": 17.5, "Cu": 14.9, "Sb": 29.1}}, "ground_state": {"method": "r²SCAN", "program": "our DFT code", "energy_above_hull_meV_per_atom": 0, "magnetic_order_without_4f_moments": "none"}, "run_times": {"this_property": ["Our DFT code, r²SCAN single point with Bader charges (8 atoms, 486 k-points): 24 s on 4 vCPUs (AMD EPYC)."]}}